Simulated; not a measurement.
{"formula": "Mn3TiO8", "space_group": "P6_3mc", "property": "electronic permittivity and Born charges", "method": {"name": "HSE06 perturbation theory, with the ions held, on the structure from r²SCAN+U (U = 1.7 eV on Mn and 1.4 eV on Ti), in its magnetic order", "program": "dft", "known_error": "In our tests of HSE06 on 15 magnetic insulators, beside four in which it gave no value or didn't finish, the electronic permittivity was typically 6% from the measured one, and no crystal's mean error was much over 10%, except in two compounds of Eu, whose values were 20 and 51% too high."}, "notes": ["The indices and the reflectance, at normal incidence, hold well below the gap and above the vibrations, and the polarisability is by Clausius and Mossotti's relation. A single permittivity is a mean over directions, and the single index and the reflectance follow from the mean electronic permittivity. The principal indices are listed lowest first, and the birefringence is their spread.", "Tensors have x along a and y in the plane of a and b, and a Born tensor is that of the atom at its site's listed position, with a row for each direction of the field. An element's sites are numbered in the structure's order.", "The structure's stability wasn't tested in HSE06.", "The remaining notes are on the crystal's structure and ground state.", "In our tests on oxides, the gap in r²SCAN with a U missed measured ones by 0.5 eV on average, and was about as often too wide as too narrow.", "r²SCAN+U can choose the wrong magnetic order, or give one to a crystal that really has none."], "caution": "The crystal's structure or ground state is in some doubt; see the notes after the results.", "values": {"electronic_permittivity": 6.27, "refractive_index": 2.5, "principal_refractive_indices": [2.297, 2.602, 2.602], "birefringence": 0.305, "reflectance_below_the_gap": 0.184, "electronic_polarisability_Å3_per_formula_unit": 19.0, "electronic_permittivity_tensor": [[6.77, 0, 0], [0, 6.77, 0], [0, 0, 5.28]], "born_charges_e": [{"site": "Mn", "mean": 4.41, "tensor": [[5.99, -1.07, 0.76], [-1.07, 4.76, -0.44], [1.1, -0.63, 2.48]]}, {"site": "Ti", "mean": 5.8, "tensor": [[4.6, 0, 0], [0, 4.6, 0], [0, 0, 8.22]]}, {"site": "O1", "mean": -2.42, "tensor": [[-3.29, 0, 0], [0, -3.29, 0], [0, 0, -0.67]]}, {"site": "O2", "mean": -2.06, "tensor": [[-2.73, 0, 0], [0, -2.73, 0], [0, 0, -0.74]]}, {"site": "O3", "mean": -2.83, "tensor": [[-2.96, -0.18, 1.33], [-0.18, -3.16, -0.77], [1.7, -0.98, -2.36]]}, {"site": "O4", "mean": -2.02, "tensor": [[-1.43, -0.7, 0.22], [-0.7, -2.24, -0.13], [0.37, -0.21, -2.4]]}]}, "structure": {"cell": {"a": 5.686, "c": 8.936}, "sites": [["Mn", "6c", 0.1681, 0.8319, 0], ["Ti", "2b", "1/3", "2/3", 0.2821], ["O", "2a", 0, 0, 0.1032], ["O", "2b", "1/3", "2/3", 0.8908], ["O", "6c", 0.1653, 0.8347, 0.3874], ["O", "6c", 0.4805, 0.5195, 0.1206]], "relaxed_in": "r²SCAN+U (U = 1.7 eV on Mn and 1.4 eV on Ti)", "starting_structure": "a calculated one from the Alexandria database"}, "ground_state": {"method": "r²SCAN+U", "program": "dft", "energy_above_hull_meV_per_atom": 49, "magnetic_order": "ferromagnetic"}, "notes_on_the_results": {"notes": ["The remaining notes are on the crystal's structure and ground state.", "Learned potentials relaxed some other structures of this formula and put them higher, and DFT didn't calculate them, so one may still be lower."]}, "run_times": {"this_property": ["HSE06 single point (24 atoms, 18 k-points, spin-polarised): 48 s on 16 vCPUs (Intel Xeon).", "HSE06 DFPT permittivity and Born charges with their ground state (24 atoms, 18 k-points, further k-points of its own for the field's response, spin-polarised): 5.2 min on 32 vCPUs (Intel Xeon).", "Together these used 3.0 vCPU-hours."]}}